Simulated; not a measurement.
{"formula": "HfZrTiZn", "space_group": "P4mm", "property": "Bader charges", "method": {"name": "r²SCAN, with Bader's analysis of the density", "program": "our DFT code", "known_error": "In our tests on over 100 crystals, our DFT code's and VASP's mean charges of an element differed by 0.01 e in the median, and by about 0.3 e at most, in perchlorates, where our DFT code's match a calculation with all the electrons."}, "notes": ["A Bader charge is not an oxidation state: in a salt it's usually smaller, and in an alloy it also counts how the atoms share the space.", "Our own script averages the atoms' charges, and gives any maximum of the density on a bond between two like atoms of a non-metal or metalloid to those atoms.", "Electrons between the atoms, as in an electride, count as an atom's unless the density has a maximum there.", "The values leave out spin–orbit coupling."], "values": {"mean_charges_e": {"Hf": -0.12, "Zr": 0.54, "Ti": 0.72, "Zn": -1.14}, "mean_basin_volumes_Å3": {"Hf": 22.5, "Zr": 19.6, "Ti": 14.2, "Zn": 20.4}}, "structure": {"cell": {"a": 3.13, "c": 7.831}, "sites": [["Hf", "1a", 0, 0, 0], ["Zr", "1b", 0.5, 0.5, 0.2915], ["Ti", "1b", 0.5, 0.5, 0.7456], ["Zn", "1a", 0, 0, 0.5399]], "relaxed_in": "r²SCAN", "starting_structure": "a calculated one from the Alexandria database"}, "ground_state": {"method": "r²SCAN", "program": "our DFT code", "energy_above_hull_meV_per_atom": 55, "magnetic_order": "none"}, "run_times": {"this_property": ["Our DFT code, r²SCAN single point with Bader charges (4 atoms, 2,700 k-points): 36 s on 4 vCPUs (AMD EPYC)."]}}